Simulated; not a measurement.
{"formula": "SrSb", "space_group": "P-62m", "property": "Bader charges", "method": {"name": "r²SCAN+rVV10, with Bader's analysis of the density", "program": "our DFT code", "known_error": "In our tests on over 100 crystals, our DFT code's and VASP's mean charges of an element differed by 0.01 e in the median, and by about 0.3 e at most, in perchlorates, where our DFT code's match a calculation with all the electrons."}, "notes": ["A Bader charge is not an oxidation state: in a salt it's usually smaller, and in an alloy it also counts how the atoms share the space.", "Our own script averages the atoms' charges, and gives any maximum of the density on a bond between two like atoms of a non-metal or metalloid to those atoms.", "Electrons between the atoms, as in an electride, count as an atom's unless the density has a maximum there.", "The values leave out spin–orbit coupling."], "caution": "The crystal's structure or ground state is in some doubt; see the notes after the results.", "values": {"mean_charges_e": {"Sr": 1.41, "Sb": -1.41}, "mean_basin_volumes_Å3": {"Sr": 22.1, "Sb": 52.0}}, "structure": {"cell": {"a": 8.823, "c": 6.603}, "sites": [["Sr", "3f", 0.3182, 0, 0], ["Sr", "3g", 0.6519, 0, 0.5], ["Sb", "2e", 0, 0, 0.2812], ["Sb", "4h", "1/3", "2/3", 0.2236]], "relaxed_in": "r²SCAN+rVV10", "starting_structure": "a calculated one, made by putting other elements into a structure from the Materials Project or the Crystallography Open Database and relaxing it with the learned potential PET-OMat"}, "ground_state": {"method": "r²SCAN+rVV10", "program": "our DFT code", "energy_above_hull_meV_per_atom": 0, "magnetic_order": "none"}, "notes_on_the_results": {"notes": ["The remaining notes are on the crystal's structure and ground state.", "The ground state's bands, in r²SCAN+rVV10, touch or overlap only slightly, and that functional can close a real gap.", "Spin–orbit coupling takes the ground state's density of states at the Fermi level from 0.03 to 0.05 per eV per atom."]}, "run_times": {"this_property": ["Our DFT code, r²SCAN+rVV10 single point with Bader charges (12 atoms, 288 k-points): 18 s on 16 vCPUs (AMD EPYC)."]}}